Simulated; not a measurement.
{"formula": "PuPd3", "space_group": "Pm-3m", "property": "a calculation that gave no result", "of": {"calculation": "the Raman spectrum"}, "method": {"name": "the Raman spectrum, for the crystal as relaxed in r²SCAN", "program": "dft"}, "notes": ["The remaining notes are on the crystal's structure and ground state.", "A partly filled 5f shell has several states in r²SCAN, and a calculation can end in one that is up to 0.1 eV per atom above the lowest, with another gap and another ranking of the magnetic orders. In our tests, r²SCAN's volumes for metals with moments on plutonium ran from 6% too small to 10% too large.", "The ground state's moments on plutonium are the spins alone, without the orbital moments that spin–orbit coupling brings. The real moments on plutonium, and their order, may be quite different, and in many such metals they vanish.", "DFT can miss strong correlation in the 5f bands of plutonium, so the real states at the Fermi level may be quite different.", "r²SCAN can give a metal moments that are too large, or that the real one lacks, and can choose the wrong order."], "caution": "The crystal's structure or ground state is in some doubt; see the notes after the results.", "structure": {"cell": {"a": 4.137}, "sites": [["Pu", "1a", 0, 0, 0], ["Pd", "3c", 0, 0.5, 0.5]], "relaxed_in": "r²SCAN", "starting_structure": "a measured one from the Crystallography Open Database"}, "ground_state": {"method": "r²SCAN", "program": "dft", "energy_above_hull_meV_per_atom": 0, "magnetic_order": "antiferromagnetic"}, "notes_on_the_results": {"notes": ["The electrons, or their response, did not reach self-consistency.", "The remaining notes are on the crystal's structure and ground state.", "Learned potentials relaxed some other structures of this formula and put them higher, and DFT didn't calculate them, so one may still be lower.", "Spin–orbit coupling takes the ground state's density of states at the Fermi level from 0.79 to 1.34 per eV per atom. So large a change may come from a sharp peak, and is then unreliable."]}, "run_times": {"this_calculation": ["r²SCAN finite-difference Γ-point phonons with their ground state, with its SCF unconverged, 2 runs (8 atoms, 576 k-points, spin-polarised): 6.5 to 8.1 min each on 16 vCPUs (AMD EPYC)."]}}